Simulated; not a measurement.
{"formula": "Au5SnSi", "space_group": "P4/mmm", "property": "Mössbauer parameters", "of": {"nucleus": "119Sn"}, "method": {"name": "r²SCAN", "program": "dft", "known_error": "In our tests its isomer shifts missed 27 measured ones by 0.12 mm/s on average, and its splittings were typically a quarter off, and too large for tin(II)."}, "notes": ["The parameters are for atoms at rest. Velocities are for the γ ray of 23.87 keV. The splitting has the sign of eQVzz, for the excited level's tabulated quadrupole moment Q of −132 mb (Stone, IAEA, INDC(NDS)-0833, 2021).", "The isomer shift is against CaSnO₃ or SnO₂, from the density at the nucleus by a straight line that is fitted to the measured shifts of 27 sites. How well it ranks similar crystals hasn't been tested.", "Spin–orbit coupling is left out, which can move the gradients at and beside Au and Sn. In our tests it moved some heavy elements' by next to nothing, and Bi's in Bi₂Se₃ by over half."], "values": {"sites": {"Sn": {"isomer_shift_mm_per_s": 2.32, "quadrupole_splitting_mm_per_s": 0.25, "Vzz_1e21_V_per_m2": -3.01, "asymmetry": 0, "Vzz_axis": "along c"}}}, "structure": {"cell": {"a": 4.296, "c": 7.026}, "sites": [["Au", "1a", 0, 0, 0], ["Au", "4i", 0, 0.5, 0.2969], ["Sn", "1c", 0.5, 0.5, 0], ["Si", "1b", 0, 0, 0.5]], "relaxed_in": "r²SCAN", "starting_structure": "a calculated one from the Alexandria database"}, "ground_state": {"method": "r²SCAN", "program": "dft", "energy_above_hull_meV_per_atom": 71, "magnetic_order": "none"}, "notes_on_the_results": {"notes": ["At Sn, a coarser mesh of k-points changes the quadrupole splitting by 0.02 mm/s.", "By Löwdin's projections, Sn's valence shell holds 1.72 s and 2.99 p electrons, of which the p orbital along the axis of Vzz holds 1.05 electrons, and the two across it 0.97 each on average. These counts move charge from anions to cations, so they compare only between sites with like neighbours, and to about 0.03 electron. In our tests an imbalance of under 0.2 electron followed the gradient poorly. In a few test crystals an s electron was worth about +3.6 mm/s of shift, and a p electron −0.4."]}, "run_times": {"this_property": ["r²SCAN single point with electric field gradients (7 atoms, 3,072 k-points): 14 s on 16 vCPUs (AMD EPYC).", "r²SCAN single point with electric field gradients (7 atoms, 1,440 k-points): 20 s on 4 vCPUs (AMD EPYC).", "r²SCAN single point (7 atoms, 640 k-points): 18 s on 4 vCPUs (AMD EPYC).", "Together these used 6.3 vCPU-minutes."]}}